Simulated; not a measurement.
{"formula": "Ba3CeFe2O8", "space_group": "P-3m1", "property": "relaxed structure and formation energy", "method": {"name": "r²SCAN+U (U = 1 eV on Ce and 2.5 eV on Fe)", "program": "dft", "known_error": "On oxides and halides of Ce and uranium in our tests, it missed measured formation enthalpies by 0.04 eV per atom on average."}, "notes": ["A learned potential took the relaxation's first steps, and DFT finished it. No distortion of lower symmetry was looked for, except any that an order of spins or orbitals brings, so the crystal may be unstable against one.", "The hull is built from a list of measured and predicted phases of these elements, in the same method. Most of those were relaxed by a learned potential and then loosely by DFT, which in a few left the potential's cell as it was.", "The energies of the metals with a U, and of O₂, F₂ and Cl₂, each have a shift that is fitted to measured formation enthalpies.", "A label such as Ba1 counts that element's sites, in the structure's order.", "The formation energy is relative to bcc Ba, Ce's fitted energy, Fe's fitted energy and O₂'s fitted energy.", "Our list of phases has no other structure of this formula, so none was compared.", "Its gap is called direct or indirect in the zone of the magnetic cell, which is twice as large as the crystal's primitive cell and folds its bands.", "In our tests on oxides, the gap in r²SCAN with a U missed measured ones by 0.5 eV on average, and was about as often too wide as too narrow.", "r²SCAN+U can choose the wrong magnetic order, or give one to a crystal that really has none."], "values": {"formation_energy_eV_per_atom": -2.698, "energy_above_hull_meV_per_atom": 67, "band_gap_eV": 2.05, "gap_is_direct": true, "least_direct_gap_eV": 2.05, "density_g_per_cm3": 5.54, "volume_Å3_per_atom": 16.96, "magnetic_order": "antiferromagnetic", "kind_of_order_is_decided_in_this_method": true, "net_moment_μB_per_formula_unit": 0.0, "dimensions_of_bonding": 3, "is_polar": false, "nearest_neighbours_Å": {"Fe–O": 1.79, "Ce–O": 2.23, "Ba–O": 2.38}, "neighbours": {"Ba1": "12 O (6 at 2.99 and 6 at 3.48 Å) [distorted BaO₁₂ icosahedron]", "Ba2": "10 O (1 at 2.38, 6 at 3.01 and 3 at 3.11 Å)", "Ce": "6 O at 2.23 Å [CeO₆ octahedron, angles 86 to 94°]", "Fe": "4 O (1 at 1.79 and 3 at 1.90 Å) [FeO₄ tetrahedron, angles 103 to 116°]", "O1": "1 Fe at 1.79 Å and 4 Ba (1 at 2.38 and 3 at 3.48 Å)", "O2": "1 Fe at 1.90 Å, 1 Ce at 2.23 Å and 4 Ba (1 at 2.99, 2 at 3.01 and 1 at 3.11 Å)"}, "shortest_distances_of_other_pairs_Å": {"Ba–Fe": 3.42, "Ba–Ce": 3.68}, "lowest_mixture_of_other_formulas": [{"formula": "Ba2Fe2O5", "space_group": "P2_1/c", "share_of_atoms": 0.643, "formation_energy_eV_per_atom": -2.365, "structure_is_from": "the Materials Project"}, {"formula": "BaCeO3", "space_group": "Pnma", "share_of_atoms": 0.357, "formation_energy_eV_per_atom": -3.486, "structure_is_from": "the Materials Project"}], "energy_above_that_mixture_meV_per_atom": 67}, "structure": {"cell": {"a": 6.012, "c": 7.585}, "sites": [["Ba", "1a", 0, 0, 0], ["Ba", "2d", "1/3", "2/3", 0.34], ["Ce", "1b", 0, 0, 0.5], ["Fe", "2d", "1/3", "2/3", 0.7904], ["O", "2d", "1/3", "2/3", 0.0266], ["O", "6i", 0.1687, 0.8313, 0.6814]], "relaxed_in": "r²SCAN+U (U = 1 eV on Ce and 2.5 eV on Fe)", "before_relaxation": {"source": "a calculated one from the Alexandria database", "space_group": "P-3m1", "cell": {"a": 6.08, "c": 7.672}, "sites": [["Ba", "1a", 0, 0, 0], ["Ba", "2d", "1/3", "2/3", 0.3398], ["Ce", "1b", 0, 0, 0.5], ["Fe", "2d", "1/3", "2/3", 0.7882], ["O", "2d", "1/3", "2/3", 0.0237], ["O", "6i", 0.1683, 0.8317, 0.6794]]}}, "notes_on_the_results": {"notes": ["Through its 12 O, Ba1 shares faces with 6 Ba and 2 Ce, edges with 6 Ba and 6 Fe, and corners with 6 Ba. Through its 10 O, Ba2 shares faces with 6 Ba, 3 Ce and 1 Fe, edges with 3 Fe, and corners with 9 Ba and 1 Fe. Through its 6 O, Ce shares faces with 8 Ba, and corners with 6 Fe. Through its 4 O, Fe shares a face with 1 Ba, edges with 6 Ba, and corners with 1 Ba and 3 Ce.", "The relaxed crystal is itself among the listed phases, one from Alexandria.", "Occupations of the f and d shells' natural orbitals, out of 1 for each spin, with U = 1 eV on Ce and 2.5 eV on Fe: Ce, majority 0.14, 0.13, 0.09, 0.05, 0.04 × 2, 0.00 and minority 0.13, 0.09 × 2, 0.04 × 3, 0.00; Fe, majority 1.00 × 2, 0.99 × 3 and minority 0.24, 0.23 × 2, 0.12 × 2."]}, "run_times": {"relaxation_and_ground_state": ["The learned potential PET-OMat, first guess at the structure, which DFT may not use (14 atoms): 10 s on 4 vCPUs (AMD EPYC).", "r²SCAN+U single point, 12 runs: from 17 s (14 atoms, 36 k-points, light settings) to 5.8 min (28 atoms, 72 k-points, spin-polarised) on 4 vCPUs (Intel Xeon), summing to 12 min.", "r²SCAN+U single point, 2 runs (28 atoms, 32 k-points, spin-polarised, light settings): 9 to 24 s each on 16 vCPUs.", "r²SCAN+U relaxation (14 atoms, 36 k-points, spin-polarised, 7 steps): 85 s on 4 vCPUs (Intel Xeon 6975P-C).", "r²SCAN+U single point with band energies (28 atoms, 72 k-points, bands at 72 k-points, spin-polarised): 13 s on one H100 GPU.", "r²SCAN+U single point with band energies, 2 runs (28 atoms, 72 k-points, spin-polarised): 4.4 min (bands at 50 k-points) and 5.3 min (bands at 30 k-points) on 4 vCPUs (Intel Xeon 6975P-C).", "Together these used 1.7 vCPU-hours and 13 s of an H100."]}}